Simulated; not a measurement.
{"formula": "Mg2InAl", "space_group": "R-3m", "property": "relaxed structure and formation energy", "method": {"name": "r²SCAN", "program": "dft", "known_error": "On alloys and other crystals with few anions or none in our tests, it missed measured formation enthalpies by 0.05 eV per atom and volumes by 1.5% on average. Its competing phases and elements may have used any of our builds. Put on one zero, their energies agreed within 0.13 meV per atom in nine of ten, but about one magnetic run in fifty ended in another state."}, "notes": ["A learned potential took the relaxation's first steps, and DFT finished it. No distortion of lower symmetry was looked for, except any that an order of spins or orbitals brings, so the crystal may be unstable against one.", "The hull is built from a list of measured and predicted phases of these elements, in the same method. Most of those were relaxed by a learned potential and then loosely by DFT, which in a few left the potential's cell as it was.", "The states at the Fermi level are averaged over about 0.1 eV.", "The formation energy is relative to hcp Mg, tetragonal In and fcc Al.", "Our list of phases has no other structure of this formula, so none was compared."], "structure": {"cell": {"a": 3.211, "c": 28.706}, "sites": [["Mg", "6c", 0, 0, 0.2465], ["In", "3a", 0, 0, 0], ["Al", "3b", 0, 0, 0.5]], "relaxed_in": "r²SCAN", "before_relaxation": {"source": "a calculated one from the Alexandria database", "space_group": "R-3m", "cell": {"a": 3.251, "c": 28.646}, "sites": [["Mg", "6c", 0, 0, 0.2458], ["In", "3a", 0, 0, 0], ["Al", "3b", 0, 0, 0.5]]}}, "values": {"formation_energy_eV_per_atom": -0.004, "energy_above_hull_meV_per_atom": 94, "cohesive_energy_eV_per_atom": 2.36, "band_gap_eV": 0.0, "states_at_fermi_level_per_eV_per_atom": 0.37, "unenhanced_sommerfeld_coefficient_mJ_per_K2_per_mol_of_atoms": 0.87, "density_g_per_cm3": 3.7, "volume_Å3_per_atom": 21.36, "magnetic_order": "none", "dimensions_of_bonding": 3, "is_polar": false, "nearest_neighbours_Å": {"Mg–Al": 2.95, "Mg–In": 3.11}, "neighbours": {"Mg": "3 Al at 2.95 Å, 3 In at 3.11 Å and 6 Mg at 3.21 Å [cuboctahedron]", "In": "6 Mg at 3.11 Å and 6 In at 3.21 Å [cuboctahedron]", "Al": "6 Mg at 2.95 Å and 6 Al at 3.21 Å [cuboctahedron]"}, "lowest_mixture_of_other_formulas": [{"formula": "Mg2In", "space_group": "P-62m", "share_of_atoms": 0.75, "formation_energy_eV_per_atom": -0.13, "structure_is_from": "the Materials Project"}, {"formula": "Al", "share_of_atoms": 0.25}], "energy_above_that_mixture_meV_per_atom": 94}, "notes_on_the_results": {"notes": ["No lower state came from starting with parallel or opposed spins."]}, "run_times": {"relaxation_and_ground_state": ["The learned potential PET-MAD, first guess at the structure, which DFT may not use (4 atoms): 9 s on 4 vCPUs (AMD EPYC).", "r²SCAN single point, 6 runs: from 3 s (4 atoms, 432 k-points, spin-polarised, light settings) to 11 s (4 atoms, 98 k-points, spin-polarised) on 4 vCPUs, summing to 43 s.", "r²SCAN single point, 2 runs (8 atoms, spin-polarised, light settings): 7 s (256 k-points) and 12 s (216 k-points) on 16 vCPUs (Intel Xeon).", "r²SCAN relaxation (4 atoms, 432 k-points, 5 steps): 9 s on 4 vCPUs (Intel Xeon).", "r²SCAN relaxation (4 atoms, 2,646 k-points, 5 steps): 7 s on 16 vCPUs (AMD EPYC).", "r²SCAN single point with band energies (4 atoms, 675 k-points, bands at 276 k-points): 14 s on 4 vCPUs (Intel Xeon).", "Together these used 12 vCPU-minutes."]}}